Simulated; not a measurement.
{"formula": "La6GeAs3Cl2", "space_group": "C2/m", "property": "optical response and colour of a metal", "method": {"name": "r²SCAN+rVV10", "program": "dft", "known_error": "In our tests on 21 metals, its reflectance near 633 nm missed the measured one by 4 percentage points in the median, but by 19 to 28 in copper, TiN and AuAl₂, and in an earlier test by 38 in VN."}, "notes": ["The spectrum is that of independent particles, without local fields or spin–orbit coupling. The free electrons' damping isn't calculated, but taken as 0.1 eV. The transitions between bands are smeared by 0.1 eV, and their lifetimes, which would smooth peaks and dips, are left out.", "A reflectance is a flat surface's at normal incidence, and the colour is that of its mirror reflection in daylight. They and ε are means over polarisations. The film is free-standing and has that mean ε, and the sunlight is AM1.5G. The sphere is far smaller than the wavelength, and a value for a range is a mean over photon energy.", "r²SCAN+rVV10 misplaces the f levels of La, so the transitions from or to them are unreliable.", "The lowest plasmon is taken as the first energy at which ε₁ rises through zero with an ε₂ under 2, or under 5 if that zero is sharp. The strongest peak of energy loss can lie far higher. Over 8 eV ε₁ often grazes zero, so the plasmon can be many eV wide, and another zero could have counted. Its energy hasn't been tested against measurement."], "structure": {"cell": {"a": 7.489, "b": 12.953, "c": 7.473, "beta": 109.44}, "sites": [["La", "4i", 0.2379, 0, 0.7411], ["La", "8j", 0.2487, 0.1622, 0.2595], ["Ge", "2a", 0, 0, 0], ["As", "2d", 0, 0.5, 0.5], ["As", "4h", 0, 0.1686, 0.5], ["Cl", "4g", 0, 0.3336, 0]], "relaxed_in": "r²SCAN+rVV10", "starting_structure": "a calculated one from the Alexandria database"}, "values": {"unscreened_plasma_energy_of_free_electrons_eV": 3.53, "polarisation_of_plasmon_and_onset": "none, as they are those of the mean ε", "lowest_plasmon_eV": 10.5, "interband_onset_eV": null, "reflectance_percent": {"450 nm": 30, "550 nm": 24, "633 nm": 25, "650 nm": 25}, "permittivity_at_633_nm": {"ε1": 4.3, "ε2": 5.2}, "interband_ε2": {"0.5 eV": 18, "0.75 eV": 5.9, "1 eV": 2.6, "1.25 eV": 2.5, "1.5 eV": 4.3, "2 eV": 5.0, "3 eV": 8.0, "5 eV": 6.4}, "colour_CIELAB": {"L*": 57, "a*": 2, "b*": -8, "C*": 8}, "sunlight_absorbed_by_an_opaque_piece_percent": 63, "daylight_through_a_10_nm_film_percent": 59, "width_of_hyperbolic_range_eV": 0.0, "absorption_of_a_small_sphere_in_water_um2_per_um3": {"400 to 700 nm": 13, "700 to 1350 nm": 17}, "mean_interband_ε2_from_800_to_2500_nm": 5.0}, "ground_state": {"method": "r²SCAN+rVV10", "program": "dft", "energy_above_hull_meV_per_atom": 0, "magnetic_order": "none"}, "notes_on_the_results": {"notes": ["The mean ε₁ first rises through zero at 1.26 eV, but with an ε₂ of 3.1 that is too damped to count as a plasmon. With such a loss a zero counts only if its width is under a fifth of its energy, and this one's width is 0.28 eV, which depends on the assumed damping. The lowest zero that is sharp, or has little loss, is the plasmon at 10.50 eV.", "Up to 8 eV, the mean ε₂ of the transitions between bands has a local peak of 9.4 at 4.2 eV. It is already over 1 at 0.3 eV, the lowest energy that is looked at, so no onset is given. A clear window, in which it stays under 1 just above the plasmon, is looked for only where the plasmon lies under 5 eV.", "At 633 nm, depending on the polarisation, the reflectance runs from 23 to 26%, a contrast of 2 points by the unrounded values.", "Between 0.5 and 5 eV, a small sphere of it in water absorbs with its most prominent peak at 1.14 eV, where its cross-section for each volume is 42 μm² per μm³ and ε is −3.3 + 2.5i. By 5 eV that cross-section has risen further, to 52. The sphere's plasmon needs ε₁ near −3.5 and a small ε₂.", "From 6.57 eV to 7.06 eV, ε₁ is negative for one polarisation and positive for another, and that is the widest of several such stretches. But to count as hyperbolic it has to be larger in size than ε₂ in both, and no such range is 0.05 eV wide. Within that stretch it comes nearest at 6.76 eV, where ε is −0.92 + 6.3i at 4° from a and 0.52 + 4.9i nearly perpendicular to the ab plane."]}, "run_times": {"this_property": ["r²SCAN+rVV10 single point with independent-particle optics (12 atoms, 192 k-points, 48-point k-mesh for the optics, 236 bands, k·p interpolation between the k-points): 2.4 min on 16 vCPUs (Intel Xeon)."]}}